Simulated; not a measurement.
{"formula": "Eu2Re6S11", "space_group": "R-3c", "property": "refractive index and optical absorption", "method": {"name": "r²SCAN by independent particles, moved to HSE06's gap, without excitons, local fields, phonons or spin–orbit coupling", "program": "dft", "known_error": "We have no test on magnets, and in our tests on 54 other crystals with direct gaps over 1.2 eV, it missed the refractive index measured below the gap by 3% on average."}, "notes": ["The onsets share the error of HSE06's gap. In our tests on three rock-salt chalcogenides of divalent europium, HSE06's gap was 1 to 1.5 eV narrower than the measured one, and we have no test on its other compounds.", "Coordinates of k are in the reciprocal axes of the conventional cell.", "The remaining notes are on the crystal's structure and ground state.", "r²SCAN can make the volume of a compound of divalent Eu 5% too small.", "r²SCAN puts europium's filled 4f states too high, so the real gap may be much wider than r²SCAN's.", "With spin–orbit coupling a gap in r²SCAN is usually too narrow, so it needn't be nearer the real one than the gap without.", "r²SCAN can choose the wrong magnetic order, or give one to a crystal that really has none."], "caution": "Some of these results are doubtful; see the notes after them.", "values": {"refractive_index_at_long_wavelengths": 3.05, "electronic_permittivity": 9.31, "refractive_index_at_589_nm": 3.48, "refractive_index_at_589_nm_by_polarisation": {"across c": 3.43, "along c": 3.58}, "birefringence_at_long_wavelengths": 0.091, "birefringence_at_589_nm": 0.146, "abbe_number": null, "onset_of_direct_absorption_at_1_per_μm_eV": 2.2, "onset_above_band_gap_eV": 0.17, "onset_of_direct_absorption_at_10_per_μm_eV": 2.28, "direct_absorption_at_589_nm_per_μm": 0, "efficiency_of_an_ideal_solar_cell_0.5_μm_thick_by_direct_absorption_percent": 17.0}, "structure": {"cell": {"a": 9.068, "c": 31.553}, "sites": [["Eu", "12c", 0, 0, 0.1899], ["Re", "36f", 0.0288, 0.178, 0.4658], ["S", "12c", 0, 0, 0.0927], ["S", "18e", 0.7485, 0, 0.25], ["S", "36f", 0.0024, 0.3891, 0.1968]], "relaxed_in": "r²SCAN", "starting_structure": "a measured one from the Crystallography Open Database"}, "ground_state": {"method": "r²SCAN", "program": "dft", "energy_above_hull_meV_per_atom": 0, "magnetic_order": "ferromagnetic", "kind_of_order_is_decided_in_this_method": false}, "notes_on_the_results": {"notes": ["Every transition is moved up by 1.41 eV, which makes the least direct gap 2.18 eV, as in HSE06. The band gap in HSE06 is 2.03 eV, and without phonons nothing is absorbed between the two.", "The transition across r²SCAN's least direct gap, at a point near k = (0.46, 0, 0.1), is weak: its Kane energy 2|p|²/m is 0.07 eV, as a mean over polarisations. Several states lie at each end, and the Kane energy is summed over those at one end. The first transition at that point whose mean Kane energy is 1 eV or more lies 1.66 eV higher.", "The polarisations' onsets lie close together: their spread, from where one reaches 1 per μm to where all do, is 0.02 eV.", "Up to 9 eV, the mean ε₂, smoothed by 0.1 eV, has peaks of 3.3 at 2.4 eV and 13 at 4.8 eV.", "The mean index doesn't rise from 656 nm to 486, where it is 3.32 and 3.19, so it has no Abbe number.", "Sunlight (AM1.5G) offers 14.0 mA/cm² above the band gap of 2.03 eV, of which a film 500 nm thick on a mirror, with no reflection at its front, absorbs 10.7 by direct transitions. With only the radiative loss of a perfect absorber with that gap, a film's efficiency would be 17.0%. That is as uncertain as the absorption near the edge.", "The shift exceeds the gap that it corrects, so the strength of the absorption near the edge is uncertain. Where that absorption is strong, the index is uncertain too, even at long wavelengths. In a magnet one shift for all transitions is crude, and those within an ion's own shell, which colour many such crystals, are missing. If p, d or f levels of Re form a band edge, spin–orbit coupling mixes them, which can brighten a weak or forbidden transition, though not one that parity forbids. r²SCAN misplaces the f levels of Eu, so the transitions from or to them are unreliable.", "Spin–orbit coupling, which is left out, narrows the band gap by an estimated 0.27 eV, and may move the onsets by as much. The absorption at 589 nm could then be much stronger.", "The remaining notes are on the crystal's structure and ground state.", "The magnetic order is undecided, since the lowest states are too close to rank with confidence.", "The ground state's band edges weren't searched for again with spin–orbit coupling, so its gap with that may be too wide."]}, "run_times": {"this_property": ["HSE06 single point with band energies (38 atoms, 16 k-points, bands at 4 k-points, spin-polarised): 2.3 min on 32 vCPUs (AMD EPYC).", "r²SCAN single point with independent-particle optics (38 atoms, 4×4×4 k-mesh, 456 bands, k·p interpolation between the k-points, spin-polarised): 2.9 min on 16 vCPUs (AMD EPYC).", "r²SCAN single point with independent-particle optics (38 atoms, 4×4×4 k-mesh, 1 k-point for the optics, 161 empty bands, spin-polarised): 1.8 min on 16 vCPUs (AMD EPYC).", "Together these used 2.4 vCPU-hours."]}}